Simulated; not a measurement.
{"formula": "Sr2Pt3AgSb4", "space_group": "P-4m2", "property": "orbital make-up of the electronic states", "method": {"name": "r²SCAN, with Löwdin's projections of the states", "program": "our DFT code", "known_error": "In our tests on 61 crystals, our DFT code and VASP agreed within 0.05 eV on a centre and 1 point on a share nine times in ten, but another choice of orbitals often changes a share by 10 to 60% of itself, and typically moves a centre by 0.1 eV, or by 0.3 for an early metal's d and 0.7 for a metal's p."}, "notes": ["Our DFT code projects the states on free atoms' orbitals, made orthogonal by Löwdin's method, and our own script averages over energy, so counts and shares are approximate.", "A shell's centre is the mean energy of the middle 80% of its filled states, over all its element's atoms, and its marks are the means around their 10% and 90% points. Its count includes its share of the bonds, so a formally empty shell has one too.", "Energies are from the Fermi level, and states are counted down to −12 eV, or −17 for Sb 5s and Sb 5p. A shell may have gaps between its marks, so its centre is a mean and needn't be a level. Weight in a distant band can pull a mark far out, and the centre too.", "Densities of states are of both spins, and are converged to about 5%, except beside narrow peaks and in dips. Those at the Fermi level are averaged over about 0.1 eV, so beside a steep edge they take in its tail.", "The rest of the states lies in shells that aren't named, such as most elements' outer s, or in no orbital, as between the atoms. Most metals' empty p shells aren't projected on, so their neighbours' counts and shares take in part of that weight.", "The empty d shell of Sr is projected on for the shares, and not for the counts.", "The d shell of Sr is wide enough to take in part of the neighbours' states, so its weight at the Fermi level can be too high.", "These states are calculated without spin–orbit coupling, which would split Pt 5d and Sb 5p."], "values": {"filled_shells": {"Pt 5d": {"electrons_per_atom": 9.2, "centre_eV": -3.49, "lower_mark_eV": -5.3, "upper_mark_eV": -1.5}, "Ag 4d": {"electrons_per_atom": 9.8, "centre_eV": -5.2, "lower_mark_eV": -5.8, "upper_mark_eV": -3.8}, "Sb 5s": {"electrons_per_atom": 1.7, "centre_eV": -9.75, "lower_mark_eV": -11.5, "upper_mark_eV": -3.0}, "Sb 5p": {"electrons_per_atom": 3.7, "centre_eV": -3.58, "lower_mark_eV": -6.2, "upper_mark_eV": -0.7}}, "states_at_the_fermi_level_per_eV_per_atom": 0.33, "mean_states_per_eV_per_atom_in_ranges_from_the_fermi_level": {"−1.5 to 0 eV": 0.52, "−0.3 to 0 eV": 0.39, "0 to 0.3 eV": 0.28, "0 to 1.5 eV": 0.28}, "shares_at_the_fermi_level_percent": {"Sb 5p": 45, "Pt 5d": 24, "Sr 4d": 13, "Sb 5s": 6, "Ag 4d": 2, "the rest": 10}, "states_at_the_fermi_level_per_eV_per_atom_of_its_element": {"Sr 4d": 0.22, "Pt 5d": 0.26, "Ag 4d": 0.065, "Sb 5s": 0.047, "Sb 5p": 0.37}}, "structure": {"cell": {"a": 4.691, "c": 10.862}, "sites": [["Sr", "2g", 0, 0.5, 0.2438], ["Pt", "1a", 0, 0, 0], ["Pt", "2g", 0, 0.5, 0.621], ["Ag", "1b", 0.5, 0.5, 0], ["Sb", "1c", 0.5, 0.5, 0.5], ["Sb", "1d", 0, 0, 0.5], ["Sb", "2g", 0, 0.5, 0.8641]], "relaxed_in": "r²SCAN", "starting_structure": "a calculated one from the Alexandria database"}, "ground_state": {"method": "r²SCAN", "program": "our DFT code", "energy_above_hull_meV_per_atom": 34, "magnetic_order": "none"}, "notes_on_the_results": {"notes": ["Within 1.5 eV of the Fermi level the density of states, per eV and atom and averaged over about 0.1 eV, is highest (0.63) at the lower end of that range. Within 1.5 eV of the Fermi level it is lowest (0.20) at +1.45 eV."]}, "run_times": {"this_property": ["Our DFT code, r²SCAN single point with density of states, 2 runs (10 atoms, 256 k-points, 1,176-point k-mesh for the density of states): 42 to 44 s each on 16 vCPUs (AMD EPYC).", "Of these, the runs added for the analysis of the shells (methods run: r²SCAN) used 11 vCPU-minutes.", "Of these, the runs added for the analysis of the Fermi level (methods run: r²SCAN) used 12 vCPU-minutes.", "A calculation may also rest on runs that weren't added for it."]}}